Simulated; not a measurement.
{"title": "Selective deposition: a molecule's loss from a full layer of AcOH [acetic acid] on hydroxylated monoclinic ZrO₂(-111), with 4.5 bridging OH per nm², by H₂ [hydrogen]", "notation": "A star marks what is bound to the surface. Where an atom or a bond is called the face's, it may be the layer's.", "scope": "Only a few sorts of loss were searched, and “the by-product” is whatever leaves the layer. No other isomer of what leaves was searched.", "series": [{"series": "Selective deposition: a molecule's loss from a layer of AcOH [acetic acid] on each surface, by H₂ [hydrogen]", "what_changes": "the surface"}, {"series": "Selective deposition: a molecule's loss from a layer of each inhibitor on hydroxylated monoclinic ZrO₂(-111), with 4.5 bridging OH per nm², by H₂ [hydrogen]", "what_changes": "the inhibitor"}, {"series": "Selective deposition: a molecule's loss from a layer of AcOH [acetic acid] on hydroxylated monoclinic ZrO₂(-111), with 4.5 bridging OH per nm², by each co-reactant", "what_changes": "the co-reactant"}], "method": {"slab": "The slab was cut from the bulk crystal, with 3 trilayers, of which the lowest is held. Water was split on it, at places that were sought with the learned potential PET-MAD and ranked in r²SCAN+rVV10. Its back has the same ending, which is held too. It carries a layer of C₂H₃O₂ from AcOH, held by O–Zr bonds, in place of some of the face's OH (AcOH + OH* → C₂H₃O₂* + H₂O), with 6 in the cell, or 4.5 per nm². Learned potentials proposed that packing, and it's full by our own criterion. For each sort of loss up to three molecules were tried, from the half that the potential finds better held (or the nearest pairs, for a disulfide), and the easiest is given. A weaker one may go sooner, and the last ones later. For this record DFT relaxed all but the 45 held atoms of the slab's 156 (Zr₃₆C₁₂H₂₄O₈₄), in a periodic cell of 11.97 by 12.18 Å at 114° (1.33 nm²) that is 30 Å high.", "dft": "Plane-wave PAW DFT, with a cutoff of 540 eV (around which the plane waves fade out), the Γ point alone, Gaussian smearing of 0.01 eV and a dipole correction. Each gas is one molecule in a box, at the same cutoff. Structures were converged on r²SCAN+rVV10's own forces, to 0.03 eV/Å unless a doubt says otherwise, by our optimiser, in which a learned potential only chooses the next point. Each energy is then a single point with a search for lower electronic states, magnetic ones included. The values in HSE06-D3(BJ), optB88-vdW, rev-vdW-DF2 and ωB97M-V are such single points on r²SCAN+rVV10's structures, and not those methods' own minima or saddles.", "search_for_poses": "The bound state is the lowest unreacted one that the searches for reactions met, so only places near the reacting sites were tried.", "search_for_reactions": "The sorts of reaction were chosen by rule, from the molecule's groups and the face's sites. Each was searched with the potential PET-MAD (PET-MAD-S 1.6, learned from r²SCAN without spin), with D3(BJ) added, from many docked starts at a few sites of each kind, by climbing from half-made bonds and by driving them. DFT followed the likeliest paths of the likeliest sorts, going by their tops and by how firmly their products are held. A product is its own path's, and a lower one may lie at another site. A saddle has a negative curvature in DFT, and was followed down on both sides. No barrier was searched for between the gas, the bound state and a path's own start. A lower path, or another reaction altogether, may exist.", "warnings": "The optimiser's points go through the program's interface for dynamics, which can warn of a trajectory's energy whenever the search jumps to an unrelated structure. A real change of electronic state at a given structure shows against its single point, and is then listed as a doubt.", "states": "All of these are r²SCAN+rVV10's, unless a key names another method. An atom's number is its place in the cell, and a bonded neighbour is any atom within about 1.3 times the sum of the covalent radii, which at a saddle can be a mere contact. Energies count from the surface before the step, with any arriving gas far away. An imaginary wavenumber is from DFT's curvature along a direction that the optimiser's model gave, so its size is a lower limit. A slab's gap and edges are those of the whole thin slab at its k-points, surface states and underside included, so they aren't the material's own. Where a molecule has no bound empty level, its LUMO is a state of its box. The dipole is the whole cell's, and is positive where its positive end is on top. Positions are those of the molecule and the atoms that hold it, with the vacuum along +z."}, "known_errors": ["This method's transition states missed our check against measurements: r²SCAN+rVV10 put 18 of 19, mostly of small molecules on silicon and metals, lower against the gas than experiments do, and was off by 0.38 eV on average (76% of their mean size, or 3.7 decades in a rate at 250 °C), and rev-vdW-DF2 by 0.30 eV (59%). A second check judged r²SCAN+rVV10's mean errors by pass marks that we fixed beforehand. Its measurements are mostly of small molecules, and its desorptions mostly of weakly bound ones, near 200 K. The 55 free-energy barriers to desorption from metals were 22% off, mostly too high, which passes, but is no better than guessing one value for all (rev-vdW-DF2 was 30% off, mostly too low, and misses). Without Au and Ag r²SCAN+rVV10's error is 32%, which would miss. The 31 on bare oxides and graphite were 18% off, which passes (rev-vdW-DF2 was 29% off, and misses). The 20 prefactors of desorption were 1.5 decades off, mostly too high, which only just passes, but is no better than guessing one value for all. The 16 free-energy barriers to a first reaction on metals were 26% off, mostly too low, which misses (rev-vdW-DF2 was 26% off, mostly too low, and misses). The 14 free-energy barriers to a layer's decomposition on metals were 51% off, mostly too high, which misses, and is no better than guessing one value for all (rev-vdW-DF2 was 50% off, and misses). The worst was four times too high, in a perfect layer that left its fragments no free site, and 3 more layers gave no value. The 10 chances that a precursor reacts at a collision were 4.2 decades off, too high in 8, which misses, and is no better than guessing one value for all (rev-vdW-DF2 was 4.0 decades off, too high in 8, and misses). About half of those references are our estimates from the dose that saturates a face, whereas the calculation is for its best site. The 12 chances that H₂ or CH₄ reacts at a collision with a metal were 1.6 decades off, too high in 12, which passes (rev-vdW-DF2 was 1.0 decades off, too high in 10, and passes). The 43 full layers' densities were 27% off, which misses. On metals the outcome was right for 42 of 43 molecules that react on heating, and 18 of 27 that leave whole, which misses. Another 5 of its slowest cases hadn't ended. No rate was checked for a precursor of Mo, Ru or Hf, on a native oxide, or for any precursor on a layer.", "Outside the rates, energies are electronic ones, extrapolated to no smearing, with no zero-point, thermal or entropy terms and no spin–orbit coupling. They hold for this slab and coverage, and the slab's size wasn't varied for this case.", "The layer is one small, perfect patch, and its neighbours' rearranging adds noise to every energy. A molecule beside a gap, a step or an earlier loss may go much sooner. One that has made further bonds to the face or to its neighbours, which this layer leaves out, may go much later.", "These are calculated steps on ideal slabs, and no forecast of whether or where a film grows, even where the methods agree. A rule that we built on such steps called 22 of 50 published cases of selective deposition rightly (44%), where always saying “no selectivity” gets 25."], "doubts": ["Some of these results are doubtful; see the notes after them."], "binding": {"value": {"quantity": "adsorption energy, which is negative where it binds. With its sign turned it's the barrier to desorption, if none lies in the way of adsorption", "eV": {"r²SCAN+rVV10": -0.22, "HSE06-D3(BJ)": -0.23, "optB88-vdW": -0.23, "rev-vdW-DF2": -0.19, "ωB97M-V": -0.25}, "agreement": "The slab's 5 methods with dispersion agree on the sign, and span 0.06 eV, or 27% of r²SCAN+rVV10's value."}, "held_by": "no bond or hydrogen bond, going by distances", "shortest_distances_Å": {"its H to the face's Zr": 2.54}, "states": {"the surface alone": {"bonded_neighbours_Å": {"Zr101": "O80 1.99, O106 2.08, O95 2.10, O112 2.13, O110 2.21, O90 2.27"}, "bader_charges_e": {"Zr101": 2.65}, "gap_eV": {"r²SCAN+rVV10": 4.44, "HSE06-D3(BJ)": 5.54}, "band_edges_from_the_vacuum_eV": {"r²SCAN+rVV10": {"highest_filled": -5.69, "lowest_empty": -1.25}, "HSE06-D3(BJ)": {"highest_filled": -6.38, "lowest_empty": -0.83}}, "dipole_e_Å": 0.62}, "the free molecule": {"bonded_neighbours_Å": {"H157": "H158 0.74", "H158": "H157 0.74"}, "bader_charges_e": {"H157": 0.0, "H158": 0.0}, "homo_lumo_gap_eV": {"r²SCAN+rVV10": 10.91, "HSE06-D3(BJ)": 11.49}}, "the bound molecule": {"bonded_neighbours_Å": {"Zr101": "O80 2.00, O106 2.08, O95 2.10, O112 2.13, O110 2.22, O90 2.27", "H157": "H158 0.75", "H158": "H157 0.75"}, "bader_charges_e": {"Zr101": 2.65, "H157": 0.0, "H158": 0.01, "sum over the atoms from the gas": 0.01}, "gap_eV": {"r²SCAN+rVV10": 4.44, "HSE06-D3(BJ)": 5.55}, "dipole_e_Å": 0.63}}, "vibrations": {"method": "r²SCAN+rVV10, harmonic, with imaginary wavenumbers written as negative", "moving_atoms": "H2", "zero_point_energy_less_the_reactants_eV": 0.1, "wavenumbers_per_cm": [4259, 771, 344, 237, 210, 172]}, "positions_Å": "O80 4.56 2.93 12.45; O90 2.46 3.76 13.66; O95 6.57 3.90 14.30; Zr101 4.56 3.31 14.41; O106 4.15 5.30 14.87; O110 5.78 1.49 14.71; O112 3.28 1.75 15.09; H157 4.97 3.83 16.86; H158 5.15 3.10 16.91"}, "reactions": [{"sort": "the group's replacement by the co-reactant", "equation": "C₂H₃O₂* + H₂ → AcOH + H*", "reacting_bonds": {"where_the_path's_search_began": "at a Zr atom bonded to eight O, for the third molecule that was tried", "bonds_to_form": ["H158–O153", "H157–Zr98"], "bonds_to_break": ["H157–H158"], "bonds_free_to_break_or_stay": ["O152–Zr100", "O153–Zr98"]}, "outcome": "Two saddles were found on the path.", "doubts": ["Some of these results are doubtful; see the notes after them."], "values": [{"quantity": "barrier, from the bound molecule to the highest saddle", "eV": {"r²SCAN+rVV10": 1.16, "HSE06-D3(BJ)": 1.06, "optB88-vdW": 1.19, "rev-vdW-DF2": 1.1, "ωB97M-V": 1.33}, "agreement": "The slab's 5 methods with dispersion span 0.27 eV, or 23% of r²SCAN+rVV10's value."}, {"quantity": "energy of the highest saddle, from the reactants apart", "eV": {"r²SCAN+rVV10": 0.94, "HSE06-D3(BJ)": 0.83, "optB88-vdW": 0.96, "rev-vdW-DF2": 0.92, "ωB97M-V": 1.08}, "agreement": "The slab's 5 methods with dispersion agree on the sign, and span 0.25 eV, or 27% of r²SCAN+rVV10's value."}, {"quantity": "reaction energy with all the products on the surface, from the reactants apart", "eV": {"r²SCAN+rVV10": 0.94, "HSE06-D3(BJ)": 0.81, "optB88-vdW": 0.96, "rev-vdW-DF2": 0.92, "ωB97M-V": 1.04}, "agreement": "The slab's 5 methods with dispersion agree on the sign, and span 0.23 eV, or 24% of r²SCAN+rVV10's value."}, {"quantity": "reaction energy with the by-product in the gas, from the reactants apart", "eV": {"r²SCAN+rVV10": 2.31, "HSE06-D3(BJ)": 2.11, "optB88-vdW": 2.34, "rev-vdW-DF2": 2.12, "ωB97M-V": 2.35}, "agreement": "The slab's 5 methods with dispersion agree on the sign, and span 0.24 eV, or 10% of r²SCAN+rVV10's value."}, {"quantity": "desorption energy of the by-product, which includes the surface's relaxation afterwards, with no barrier searched for", "eV": {"r²SCAN+rVV10": 1.37, "HSE06-D3(BJ)": 1.29, "optB88-vdW": 1.37, "rev-vdW-DF2": 1.2, "ωB97M-V": 1.31}, "agreement": "The slab's 5 methods with dispersion agree on the sign, and span 0.17 eV, or 12% of r²SCAN+rVV10's value."}], "states": [{"state": "the path's start", "is": "a minimum", "energy_eV": -0.22, "lengths_Å": {"H158–O153": 5.38, "H157–Zr98": 7.0, "H157–H158": 0.75, "O152–Zr100": 2.25, "O153–Zr98": 2.23}, "bonded_neighbours_Å": {"Zr98": "8 O at 2.02 to 2.46", "Zr100": "O79 2.07, O107 2.08, O94 2.09, O113 2.12, O109 2.23, O152 2.25, O89 2.30", "O152": "C151 1.26, Zr100 2.25", "O153": "C151 1.27, Zr98 2.23", "H157": "H158 0.75", "H158": "H157 0.75"}, "bader_charges_e": {"Zr98": 2.69, "Zr100": 2.69, "O152": -1.28, "O153": -1.28, "H157": 0.0, "H158": 0.01, "sum over the atoms from the gas": 0.01}, "gap_eV": {"r²SCAN+rVV10": 4.44, "HSE06-D3(BJ)": 5.55}, "dipole_e_Å": 0.63}, {"state": "saddle 1", "is": "a saddle", "energy_eV": 0.81, "lengths_Å": {"H158–O153": 2.06, "H157–Zr98": 3.76, "H157–H158": 0.75, "O152–Zr100": 2.16, "O153–Zr98": 3.24}, "angles_deg": {"H157–H158–O153": 173, "Zr98–O153–H158": 77, "H158–H157–Zr98": 58, "O153–Zr98–H157": 47}, "imaginary_wavenumber_per_cm": 63, "bonded_neighbours_Å": {"Zr98": "O109 2.02, O88 2.11, O94 2.15, O108 2.21, O85 2.26, O76 2.28, O138 2.30", "Zr100": "O107 2.09, O113 2.11, O79 2.13, O94 2.14, O152 2.16, O109 2.22, O89 2.31", "O152": "C151 1.29, Zr100 2.16", "O153": "C151 1.23", "H157": "H158 0.75", "H158": "H157 0.75"}, "bader_charges_e": {"Zr98": 2.69, "Zr100": 2.72, "O152": -1.29, "O153": -1.26, "H157": -0.04, "H158": 0.04}, "gap_eV": {"r²SCAN+rVV10": 3.84, "HSE06-D3(BJ)": 5.07}, "dipole_e_Å": 0.37}, {"state": "intermediate 1", "is": "a minimum", "energy_eV": 0.73, "lengths_Å": {"H158–O153": 2.04, "H157–Zr98": 2.56, "H157–H158": 0.76, "O152–Zr100": 2.12, "O153–Zr98": 4.16}}, {"state": "saddle 2", "is": "a saddle", "energy_eV": 0.94, "lengths_Å": {"H158–O153": 1.16, "H157–Zr98": 2.05, "H157–H158": 1.08, "O152–Zr100": 2.25, "O153–Zr98": 3.66}, "angles_deg": {"H157–H158–O153": 171, "Zr98–O153–H158": 28, "H158–H157–Zr98": 116, "O153–Zr98–H157": 33}, "imaginary_wavenumber_per_cm": 162, "bonded_neighbours_Å": {"Zr98": "H157 2.05, O109 2.05, O88 2.14, O94 2.20, O108 2.23, O85 2.24, O76 2.32, O138 2.35", "Zr100": "O79 2.07, O107 2.09, O94 2.09, O113 2.12, O109 2.21, O152 2.25, O89 2.30", "O152": "C151 1.24, Zr100 2.25", "O153": "H158 1.16, C151 1.28", "H157": "Zr98 2.05", "H158": "O153 1.16"}, "bader_charges_e": {"Zr98": 2.64, "Zr100": 2.7, "O152": -1.3, "O153": -1.19, "H157": -0.51, "H158": 0.5}, "gap_eV": {"r²SCAN+rVV10": 4.1, "HSE06-D3(BJ)": 5.1}, "dipole_e_Å": 0.59}, {"state": "the path's end", "is": "a minimum", "energy_eV": 0.94, "lengths_Å": {"H158–O153": 1.1, "H157–Zr98": 2.03, "H157–H158": 1.18, "O152–Zr100": 2.27, "O153–Zr98": 3.67}, "bonded_neighbours_Å": {"Zr98": "H157 2.03, O109 2.05, O88 2.15, O94 2.21, O108 2.23, O85 2.24, O76 2.33, O138 2.35", "Zr100": "O79 2.06, O94 2.09, O107 2.09, O113 2.12, O109 2.21, O152 2.27, O89 2.29", "O152": "C151 1.24, Zr100 2.27", "O153": "H158 1.10, C151 1.29", "H157": "Zr98 2.03", "H158": "O153 1.10"}, "bader_charges_e": {"Zr98": 2.63, "Zr100": 2.7, "O152": -1.29, "O153": -1.2, "H157": -0.53, "H158": 0.54}, "gap_eV": {"r²SCAN+rVV10": 4.05, "HSE06-D3(BJ)": 5.03}, "dipole_e_Å": 0.64}, {"state": "the surface after the step", "is": "a minimum", "lengths_Å": {"H157–Zr98": 2.01}, "bonded_neighbours_Å": {"Zr98": "H157 2.01, O109 2.10, O88 2.17, O94 2.18, O108 2.22, O85 2.24, O138 2.31, O76 2.38", "Zr100": "O79 1.98, O107 2.08, O94 2.09, O113 2.10, O109 2.17, O89 2.28", "H157": "Zr98 2.01, Zr105 2.20"}, "bader_charges_e": {"Zr98": 2.62, "Zr100": 2.64, "H157": -0.55}, "gap_eV": {"r²SCAN+rVV10": 3.7, "HSE06-D3(BJ)": 4.65}, "band_edges_from_the_vacuum_eV": {"r²SCAN+rVV10": {"highest_filled": -5.04, "lowest_empty": -1.34}, "HSE06-D3(BJ)": {"highest_filled": -5.56, "lowest_empty": -0.91}}, "dipole_e_Å": 0.57, "other_bonds_since_the_reactants": "Zr105–H157 formed"}, {"state": "the leaving gas", "is": "a molecule of C₂H₄O₂", "lengths_Å": {"H158–O153": 0.97}, "bonded_neighbours_Å": {"O152": "C151 1.20", "O153": "H158 0.97, C151 1.36", "H158": "O153 0.97"}, "bader_charges_e": {"O152": -1.23, "O153": -1.15, "H158": 0.59}, "homo_lumo_gap_eV": {"r²SCAN+rVV10": 6.05, "HSE06-D3(BJ)": 7.24}}], "positions_Å": {"saddle 2": "O79 -6.78 10.34 12.46; O89 -8.88 11.16 13.71; O94 -4.76 11.31 14.20; Zr98 -3.61 9.44 14.38; Zr100 -6.76 10.75 14.49; O107 -7.20 12.77 14.78; O109 -5.57 8.89 14.62; O113 -8.02 9.14 15.06; C150 -6.40 9.97 18.92; C151 -5.69 10.49 17.70; O152 -6.36 10.82 16.70; O153 -4.42 10.51 17.79; H154 -5.77 10.03 19.80; H155 -6.64 8.92 18.72; H156 -7.34 10.50 19.07; H157 -3.15 10.65 15.96; H158 -3.83 10.61 16.80", "the surface after the step": "O79 -6.76 10.36 12.42; O89 -8.88 11.16 13.66; O94 -4.75 11.29 14.36; Zr98 -3.57 9.46 14.43; Zr100 -6.75 10.72 14.36; Zr105 -0.74 10.99 14.80; O107 -7.21 12.69 14.88; O109 -5.58 8.91 14.63; O113 -8.01 9.20 15.09; H157 -2.71 10.72 15.74"}, "notes_on_the_results": {"doubts": ["Its top has no imaginary vibration among the atoms that were moved, so it's very flat, or needs more of the face to move."]}}], "rates": {"about": "Rates are by transition-state theory, from each named method's energies on r²SCAN+rVV10's structures, with a value for each temperature. The spread is the range of the methods' logarithms. rev-vdW-DF2 and optB88-vdW are close kin, so their agreement shows little. Gases are ideal, with their translation, rigid rotation, symmetry number and spin. Calculated vibrations are r²SCAN+rVV10's harmonic ones, of the whole molecule and of the surface's light atoms that it engages. A small imaginary one counts as real, and any under 50 cm⁻¹ is raised to that. Every site is taken to cover 0.2 nm², to match the calculated one, to ignore its neighbours and to trap each molecule that strikes it while it's empty. Desorption follows from that by detailed balance. “At once” marks a constant over kT/h, about 10¹³ s⁻¹, where this theory fails and no spread is given. A reaction's rate is how fast an unreacted site is converted for good, if that were its only reaction. A layer's group that leaves as a molecule counts as lost only once it's in the gas. The rate includes the wait for a molecule, so it can't exceed the collisions, and methods that all reach that limit may still differ on the barrier. Tunnelling, other conformers and a weakly bound molecule's free gliding are left out, so the spread isn't the whole error. These are single steps on an ideal face, and not rates of growth. Where a top has no imaginary vibration, its softest one is taken as the reaction's.", "celsius": [150, 250, 350, 450], "gas_pressure_Pa": 10, "log10_collisions_with_a_site_per_second": [5.3, 5.2, 5.2, 5.1], "the_whole_molecule": {"vibrations": "calculated", "entropy_of_adsorption_J_per_mol_K_at_250_C_and_1_bar": -95, "desorption": {"log10_prefactor_per_second_at_250_C": 13.9, "arrhenius_activation_energy_eV_at_250_C": {"r²SCAN+rVV10": 0.12, "optB88-vdW": 0.13, "HSE06-D3(BJ)": 0.12, "ωB97M-V": 0.15}, "log10_rate_constant_per_second": {"r²SCAN+rVV10": [12.5, 12.8, 12.9, 13.1], "rev-vdW-DF2": [12.9, "at once", "at once", "at once"], "optB88-vdW": [12.4, 12.7, 12.9, 13.0], "HSE06-D3(BJ)": [12.4, 12.7, 12.9, 13.0], "ωB97M-V": [12.2, 12.5, 12.7, 12.9], "spread": [0.7, null, null, null]}}, "log10_share_of_sites_taken_if_it_did_not_react": {"r²SCAN+rVV10": [-7.2, -7.5, -7.8, -7.9], "rev-vdW-DF2": [-7.6, -7.9, -8.1, -8.2], "optB88-vdW": [-7.1, -7.5, -7.7, -7.9], "HSE06-D3(BJ)": [-7.2, -7.5, -7.7, -7.9], "ωB97M-V": [-6.9, -7.3, -7.6, -7.7], "spread": [0.7, 0.6, 0.5, 0.5]}}, "reactions": [{"equation": "C₂H₃O₂* + H₂ → AcOH + H*", "vibrations": "calculated", "over_its_transition_state_from_the_bound_molecule": {"log10_prefactor_per_second_at_250_C": 11.5, "arrhenius_activation_energy_eV_at_250_C": {"r²SCAN+rVV10": 1.11, "rev-vdW-DF2": 1.05, "optB88-vdW": 1.14, "HSE06-D3(BJ)": 1.01, "ωB97M-V": 1.28}, "log10_rate_constant_per_second": {"r²SCAN+rVV10": [-1.8, 0.8, 2.5, 3.7], "rev-vdW-DF2": [-1.0, 1.4, 3.0, 4.2], "optB88-vdW": [-2.1, 0.5, 2.3, 3.6], "HSE06-D3(BJ)": [-0.5, 1.8, 3.4, 4.5], "ωB97M-V": [-3.7, -0.8, 1.2, 2.6], "spread": [3.2, 2.6, 2.2, 1.9]}}, "log10_reverse_rate_constant_per_second": {"r²SCAN+rVV10": [12.9, 12.8, 12.8, 12.7], "rev-vdW-DF2": [12.9, 12.8, 12.8, 12.7], "optB88-vdW": [12.9, 12.8, 12.8, 12.8], "HSE06-D3(BJ)": [12.7, 12.7, 12.6, 12.6], "ωB97M-V": [12.5, 12.5, 12.5, 12.5], "spread": [0.4, 0.3, 0.3, 0.3]}, "desorption_of_its_by_product": {"log10_prefactor_per_second_at_250_C": 17.7, "arrhenius_activation_energy_eV_at_250_C": {"r²SCAN+rVV10": 1.36, "rev-vdW-DF2": 1.19, "optB88-vdW": 1.36, "HSE06-D3(BJ)": 1.28, "ωB97M-V": 1.3}, "log10_rate_constant_per_second": {"r²SCAN+rVV10": [1.5, 4.6, 6.7, 8.2], "rev-vdW-DF2": [3.5, 6.2, 8.1, 9.4], "optB88-vdW": [1.4, 4.6, 6.6, 8.1], "HSE06-D3(BJ)": [2.4, 5.3, 7.3, 8.7], "ωB97M-V": [2.2, 5.2, 7.2, 8.6], "spread": [2.1, 1.6, 1.5, 1.3]}}, "log10_chance_that_a_colliding_molecule_reacts_before_it_leaves": {"r²SCAN+rVV10": [-25.6, -20.2, -16.5, -13.9], "rev-vdW-DF2": [-23.3, -18.3, -14.9, -12.5], "optB88-vdW": [-25.9, -20.4, -16.7, -14.1], "HSE06-D3(BJ)": [-23.2, -18.2, -14.9, -12.5], "ωB97M-V": [-26.1, -20.6, -16.9, -14.2], "spread": [2.9, 2.4, 2.0, 1.7]}, "log10_rate_per_site_per_second": {"r²SCAN+rVV10": [-20.3, -15.0, -11.3, -8.8], "rev-vdW-DF2": [-18.0, -13.1, -9.8, -7.4], "optB88-vdW": [-20.7, -15.2, -11.6, -8.9], "HSE06-D3(BJ)": [-17.9, -13.0, -9.7, -7.3], "ωB97M-V": [-20.8, -15.4, -11.7, -9.0], "spread": [2.9, 2.4, 2.0, 1.7]}}]}, "notes_on_the_results": {"doubts": ["Every OH bridges two Zr, whereas half of those on the like face of HfO₂ are terminal, so the two differ in their sites as well as their cation.", "The layer is crowded, in that its weakest molecule gains 0.8 eV less than a lone one in r²SCAN+rVV10. Any one molecule's loss can relieve that, so a fast loss may only thin the layer."]}, "run_times": ["r²SCAN+rVV10 relaxation, with the learned potential PET-MAD choosing the steps, 6 runs (150 to 158 atoms): 61 to 158 s each on 16 vCPUs (AMD EPYC, Intel Xeon).", "r²SCAN+rVV10 single point, with a search for lower electronic states, 11 runs (150 to 158 atoms): 138 to 301 s each on 16 vCPUs (AMD EPYC, Intel Xeon).", "r²SCAN+rVV10 relaxation of a molecule in the DFT code, with the learned potential PET-MAD choosing the steps, 2 runs (2 to 8 atoms): 13 to 39 s each on 8 vCPUs (AMD EPYC).", "r²SCAN+rVV10 single point of a molecule in the DFT code, with a search for lower electronic states, 2 runs (2 to 8 atoms): 18 to 39 s each on 8 vCPUs (AMD EPYC).", "search for the step's paths with the learned potential PET-MAD and D3(BJ) (158 atoms): 4,845 s on 32 vCPUs (AMD EPYC).", "r²SCAN+rVV10 search for saddles and their ends in the DFT code, with the learned potential PET-MAD choosing the steps (158 atoms): 1,155 s on 16 vCPUs (AMD EPYC).", "anneals by molecular dynamics, and relaxations with a learned potential, and not DFT (150 atoms): 55 s on one shared H100.", "rev-vdW-DF2 single point of a molecule in the DFT code, with a search for lower electronic states, 2 runs (2 to 8 atoms): 10 to 27 s each on 8 vCPUs (AMD EPYC).", "optB88-vdW single point of a molecule in the DFT code, with a search for lower electronic states, 2 runs (2 to 8 atoms): 10 to 23 s each on 8 vCPUs (AMD EPYC).", "HSE06-D3(BJ) single point of a molecule in the DFT code, with a search for lower electronic states, 2 runs (2 to 8 atoms): 9 to 27 s each on 8 vCPUs (AMD EPYC).", "ωB97M-V single point of a molecule in the DFT code, with a search for lower electronic states, 2 runs (2 to 8 atoms): 25 to 99 s each on 8 vCPUs (AMD EPYC).", "rev-vdW-DF2 single point, with a search for lower electronic states (156 atoms): 79 s on 16 vCPUs (AMD EPYC).", "optB88-vdW single point, with a search for lower electronic states (156 atoms): 76 s on 16 vCPUs (AMD EPYC).", "HSE06-D3(BJ) single point, with a search for lower electronic states (156 atoms): 19 s on one H100.", "ωB97M-V single point, with a search for lower electronic states (156 atoms): 44 s on one H200.", "rev-vdW-DF2 single points on 5 structures in the DFT code, with a search for lower electronic states (158 atoms): 274 s on 16 vCPUs (AMD EPYC).", "optB88-vdW single points on 5 structures in the DFT code, with a search for lower electronic states (158 atoms): 386 s on 16 vCPUs (Intel Xeon).", "HSE06-D3(BJ) single points on 5 structures in the DFT code, with a search for lower electronic states (158 atoms): 104 s on one H200.", "ωB97M-V single points on 5 structures in the DFT code, with a search for lower electronic states (158 atoms): 218 s on one H100.", "r²SCAN+rVV10 force constants by finite differences in the DFT code, 5 runs (150 to 158 atoms): 105 to 1,066 s each on 16 vCPUs (AMD EPYC, Intel Xeon).", "r²SCAN+rVV10 force constants by finite differences in the DFT code, 2 runs (2 to 8 atoms): 25 to 244 s each on 8 vCPUs (AMD EPYC)."]}